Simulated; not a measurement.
{"formula": "Ca3V2O7", "space_group": "Cm", "property": "surface energy and band edges", "of": {"face": "(0 0 1)", "terminations": ["2 O, with 2 Ca at 1.02 Å and V2O3 at 1.20 Å beneath it as cut", "2 O, with Ca at 1.01 Å and 2 O at 1.10 Å beneath it as cut"]}, "method": {"name": "r²SCAN+U (U = 1 eV on V) on a slab", "program": "dft"}, "notes": ["The slab's two sides differ, so its energy and stress are their means, and any pair of numbers is in the order of the terminations.", "With a U, the d or f electrons at a face may have several states, and no other was sought.", "The slab is bare and stoichiometric. A learned potential (PET-OMat) chose its cut.", "The remaining notes are on the crystal's structure and ground state.", "r²SCAN+U can choose the wrong magnetic order, or give one to a crystal that really has none.", "A U can give moments to a compound with one d electron that really has none, as it does the metal SrVO₃, and VO₂, whose ions really pair.", "With a U, an order of the d orbitals can distort a crystal far more than it really does."], "caution": "Some of these results are doubtful; see the notes after them.", "values": {"mean_surface_energy_J_per_m2": null, "ionisation_energy_eV": null, "electron_affinity_eV": null}, "structure": {"cell": {"a": 5.411, "b": 18.912, "c": 5.417, "beta": 90.22}, "sites": [["Ca", "2a", 0, 0, 0], ["Ca", "2a", 0.4849, 0, 0.5], ["Ca", "4b", 0.0009, 0.1842, 0.9362], ["Ca", "4b", 0.4817, 0.1842, 0.437], ["V", "4b", 0.4898, 0.4004, 0.4639], ["V", "4b", 0.4927, 0.0995, 0.9646], ["O", "2a", 0.5592, 0, 0.9599], ["O", "2a", 0.9251, 0, 0.4533], ["O", "4b", 0.0533, 0.1968, 0.4838], ["O", "4b", 0.2111, 0.389, 0.6862], ["O", "4b", 0.2122, 0.0846, 0.7478], ["O", "4b", 0.272, 0.085, 0.2475], ["O", "4b", 0.2737, 0.3897, 0.186], ["O", "4b", 0.4317, 0.1967, 0.978]], "relaxed_in": "r²SCAN+U (U = 1 eV on V)", "starting_structure": "a calculated one from the Materials Project", "slab": {"atoms": 144, "thickness_A": 16.3, "surface_cell": {"a": 9.84, "b": 10.82, "gamma": 106.0}}}, "ground_state": {"method": "r²SCAN+U", "program": "dft", "energy_above_hull_meV_per_atom": 13, "magnetic_order": "antiferromagnetic"}, "notes_on_the_results": {"notes": ["As cut, the slab has an electric field inside, from a polar cut or from charge that passes between its sides, and it wasn't relaxed. Another termination of this face needn't have one. Such a field tilts a slab's levels, and makes its energy depend on its thickness. So its figures are unreliable, and none is given as a value.", "The cut breaks 21.5 Ca–O (2.48 to 2.95 Å) and 7.8 V–O (1.93 to 1.97 Å) bonds per nm², besides 5.9 Ca–O (2.99 to 3.12 Å) contacts, for the two new faces together.", "The remaining notes are on the crystal's structure and ground state.", "The crystal's structure is within 0.1 Å of space group Cmc2_1.", "The crystal's relaxation began in space group Cmc2_1 with 24 atoms in the primitive cell, and didn't keep that symmetry."], "on_the_method": {"known_error": "None applies, since it gives no value."}}, "run_times": {"this_property": ["The learned potential PET-OMat, first guess at the structure, which DFT may not use (48 atoms): 9 s on 4 vCPUs (Intel Xeon).", "The learned potential PET-OMat, screening and relaxations of candidate slabs, 4 runs: from 2.1 min (at most 96 atoms, 1 face) to 5.7 min (at most 200 atoms, 6 faces) on 16 vCPUs (Intel Xeon), summing to 13 min.", "r²SCAN+U relaxation in a fixed cell, 6 runs (spin-polarised): from 7.5 min (48 atoms, 63 k-points, 9 steps) to 19 min (96 atoms, 9 k-points, cell with vacuum, 10 steps) on 16 vCPUs (AMD EPYC), summing to 79 min.", "r²SCAN+U single point, 10 runs (spin-polarised): from 67 s (48 atoms, 63 k-points) to 23 min (144 atoms, 9 k-points, cell with vacuum) on 16 vCPUs (AMD EPYC), summing to 72 min.", "r²SCAN+U single point, 2 runs (144 atoms, 30 k-points, spin-polarised, cell with vacuum): 17 to 45 min each on 32 vCPUs (AMD EPYC).", "r²SCAN+U single point with band energies, 2 runs (48 atoms, bands at 1 k-point, spin-polarised): 25 s (18 k-points) and 38 s (40 k-points) on 16 vCPUs (AMD EPYC).", "HSE06 single point (48 atoms, 18 k-points, spin-polarised): 84 s on 32 vCPUs (AMD EPYC).", "Together these used 78 vCPU-hours.", "These runs were for 4 cuts of its faces together."]}}